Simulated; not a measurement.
{"formula": "Ba3V2O7", "space_group": "I4/mmm", "property": "barrier to an ion's migration", "of": {"ion": "O", "charge": -2, "mechanism": "vacancy", "path": "the easiest that leads in all three directions"}, "method": {"name": "r²SCAN+U (U = 1 eV on V) in a supercell, on paths from nudged elastic bands in the learned potential PET-OMat", "program": "The DFT code, with UPET 0.3.1 and ASE 3.30 for the paths", "known_error": ""}, "notes": ["The barrier is the least energy, above the lowest form of one isolated vacancy, at which the hops that were found join into one network in three directions. The energy to make the vacancy, its binding to other defects, and zero-point motion are left out.", "The supercell has 48 atoms and repeats every 8.1 Å, with the crystal's lattice held. The vacancy is made by removing O²⁻, against a uniform background charge, so no polaron goes with it.", "The potential's own figures come from structures that the learned potential PET-OMat relaxed and DFT didn't. The potential was trained on PBE, and has no notion of charge.", "Within one search, any second potential only recalculates the energies, with no atom moved, and its figures aren't given here.", "An element's sites are numbered in the order in which the structure lists them.", "The search follows a limited number of forms and hops, and can miss a lower path.", "Fixed settings of the search for hops, unless a run says otherwise: BFGS relaxes the defect's forms to 0.015 eV/Å or for 150 steps, whichever comes first. Each hop is first relaxed halfway along, in up to 5 of the roomiest ways past the atoms in between. Only hops that may bear on a barrier, and a few more, get a band, by one of those ways. Another way gets one only if its middle lies below that band's top, so a lower way can be missed. A band starts with 5 to 9 images between its ends, and has springs of 1 eV/Å² and the improved tangent. FIRE moves it to 0.3 eV/Å or for 25 steps, and then, with its top image climbing and looser limits for the others, to 0.04 eV/Å or for 80 steps. A band that passes a resting place is split there. A top image that hasn't settled is then moved on its own, by BFGS. A hop is given up if its ends relax to other places, if over 0.12 eV/Å is left on its top image, or if an atom jumps over 2.2 Å between images. In a larger cell BFGS relaxes each form and saddle to 0.01 eV/Å or for 110 steps, with a saddle kept from moving along its unstable mode, or along its band if none is found. It counts as lost there if its fastest atom's distance to one of its 4 nearest neighbours changes by over 0.3 Å. Any band still running 120 minutes into the search is stopped, and so is any relaxation at 180 minutes.", "Fixed settings of the denser bands in PET-OMat: up to 12 hops that still have no saddle, and may decide the easiest path or the barrier that was asked for, get such bands from two starts, and keep the lower. Those have 7 to 35 images between their ends, whatever number the run has set, and springs of 5 eV/Å². FIRE moves them whole for up to 250 steps, and only then do their top images climb, by BFGS. They are given up 220 minutes into the search, and in this potential the search's other two limits on time are 180 minutes longer than usual.", "Fixed settings of DFT's correction of a hop: it takes up to 10 quasi-Newton steps, which start from the potential's force constants and move no atom over 0.2 Å. They end once the next is predicted to change the energy by under 0.02 eV, or 0.06 after the last that is allowed, and that change is added. A saddle whose first forces reach 0.15 eV/Å (rms) is also tested by a step off it, if any step is left.", "The remaining notes are on the crystal's structure and ground state.", "r²SCAN+U can choose the wrong magnetic order, or give one to a crystal that really has none.", "A U can give moments to a compound with one d electron that really has none, as it does the metal SrVO₃, and VO₂, whose ions really pair."], "caution": "Some of these results are doubtful; see the notes after them.", "values": {"barrier_in_all_three_directions_eV": 2.45, "hops_calculated_in_DFT": [{"between": "O2 and O2", "length_Å": 3.98, "saddle_above_the_lowest_form_eV": 2.45}], "energy_above_the_lowest_form_eV": {"O1": 0.0, "O3": 0.15, "O2": 0.53}, "neighbours_of_the_moving_ion": {"at_the_limiting_saddle": "3 Ba at 2.35 to 2.51 Å, 1 more Ba at 2.90 Å and 2 V at 3.48 to 3.91 Å", "nearest_other_atom_there": "O at 3.02 Å", "nearest_Ba_there_had_they_not_moved": "2.23 to 2.63 Å", "nearest_Ba_when_it_is_on_its_lattice_site": "5 at 2.85 Å"}, "by_the_learned_potential_alone": {"barrier_in_all_three_directions_without_size_correction_eV": null, "energies_along_the_limiting_hop_without_size_correction_eV": [0.61, 0.97, 2.21, 2.9, 2.94, 2.85, 1.91, 0.93, 0.61], "limiting_hop_bows_by_Å": 0.9}}, "structure": {"cell": {"a": 4.03, "c": 20.74}, "sites": [["Ba", "2a", 0, 0, 0], ["Ba", "4e", 0, 0, 0.1796], ["V", "4e", 0, 0, 0.4054], ["O", "2b", 0, 0, 0.5], ["O", "4e", 0, 0, 0.3169], ["O", "8g", 0, 0.5, 0.0938]], "relaxed_in": "r²SCAN+U (U = 1 eV on V)", "starting_structure": "a calculated one from the Open Quantum Materials Database"}, "ground_state": {"method": "r²SCAN+U", "program": "dft", "energy_above_hull_meV_per_atom": 52, "magnetic_order": "antiferromagnetic"}, "notes_on_the_results": {"notes": ["Those differ slightly, which adds to the error of any difference between the runs, and can by itself fail a check.", "In PET-OMat the perfect supercell is slightly unstable: relaxed from small random shifts, its atoms end up to 0.10 Å from their sites, and its energy falls by 1.5 meV per atom, or 0.07 eV in all. The hops are those of the distorted supercell, with one of each kind standing for the rest.", "As the potential relaxes it in this supercell, without DFT, the vacancy is lowest at O1. It is 0.37 eV higher at O3 and 0.61 eV higher at O2.", "The path also needs 2 other kinds of hop, with lower saddles, which this calculation left to the potential.", "The barrier isn't corrected for the strain between the defect and its periodic copies, which is often worth 0.1 eV. The potential's correction, from a cell of 288 atoms (15.7 Å), wasn't applied, since the potential misses r²SCAN+U's energy for a form or saddle here by over 0.2 eV. With the larger cell's energies, the potential's own barrier would go from 2.94 to 2.49 eV. No elastic band was run there, and its forms and saddles were only relaxed again, so one of them may have turned into another.", "The supercell's net moment is 2.0 μB with the vacancy at rest, and 0.0 at the saddle. Each was started from one pattern of spins, and other states of the spins or orbitals, which weren't searched, could shift the barrier.", "On the potential's vacancy and saddle, r²SCAN+U found forces of 0.96 eV/Å (rms). Relaxing them in r²SCAN+U moved atoms by up to 0.31 Å. That took 4 steps for the vacancy and 8 steps for the saddle.", "Of 11 candidate hops, the potential has a finished band for 9. With no correction for the cell's size, it has the limiting hop's top at 2.94 eV. The lowest hops that this calculation left to the potential are one from O3 to O2, of 2.74 Å in the bc plane, with its top at 1.03 eV; one from O1 to O3, of 2.80 Å in the bc plane, at 1.09 eV; one from O3 to O3, of 2.85 Å along ⟨110⟩, at 1.40 eV. Those with no finished band include one from O3 to O3, of 4.03 Å along a, whose roughly relaxed middle lies at 6.27 eV.", "The easiest path, which crosses the crystal in the ab plane, takes 0.82 eV, by a calculation that rests partly on structures which only the potential relaxed.", "The potential's own barrier has no value, since the vacancy's forms shift against each other by 0.35 eV between supercells of 48 and 288 atoms. Taken as they stand, its energies give 2.94 eV in this supercell. PET-OMat learned the oxides and fluorides of V with a Hubbard U. PET-OMat takes no spins as input, and learned mostly from parallel ones.", "The remaining notes are on the crystal's structure and ground state.", "The lowest calculated mixture of competing phases rests on the fitted energy of V, with which that metal's compounds are usually off by 0.1 eV for each of its atoms, and seldom by over 0.3. Alloys and other metal-rich compounds of V are left out in r²SCAN+U, and one of them might lower the mixture."]}, "run_times": {"this_property": ["The learned potential PET-OMat, relaxations and nudged elastic bands for a vacancy's hops, then single points of the smaller cell in MACE-MPA-0 (47 atoms, at least 9 paths, minima and saddles relaxed again with 287 atoms): 13 min on 16 vCPUs (Intel Xeon).", "The learned potential PET-OMat, finite-difference Hessian to precondition DFT's steps, 4 runs (47 atoms): 25 to 26 s each on 4 vCPUs (AMD EPYC), summing to 1.7 min.", "r²SCAN+U single point, 17 runs (47 atoms, 9 k-points, spin-polarised, charged cell): 82 s to 12 min each on 16 vCPUs, summing to 91 min.", "r²SCAN+U single point, 9 runs (47 atoms, 9 k-points, spin-polarised, charged cell): 30 s to 2.8 min each on 16 vCPUs, summing to 12 min.", "Together these used 31 vCPU-hours."]}}